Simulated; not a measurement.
{"formula": "RbMgScO3", "space_group": "Cmcm", "property": "electric field gradients and quadrupole couplings", "method": {"name": "r²SCAN", "program": "dft", "known_error": "In our tests on 74 crystals, 83 quadrupole couplings of various elements lay typically 10% from the measured ones, and within 25% four times in five, though small ones can be far off."}, "notes": ["The gradients are for atoms at rest. Vzz is the tensor's principal value of largest size. A coupling is the size of eQVzz/h, for the isotope's tabulated quadrupole moment Q (Stone, IAEA, INDC(NDS)-0833, 2021). A site's number counts its element's sites in the structure's order.", "The remaining notes are on the crystal's structure and ground state.", "The gap in r²SCAN is typically 20 to 30% too narrow, by our tests."], "values": {"sites": {"Rb": {"Vzz_1e21_V_per_m2": 12.2, "asymmetry": 0.01, "isotope": "87Rb", "quadrupole_coupling_size_MHz": 39.4, "highest_NQR_line_MHz": 19.7}, "Mg": {"Vzz_1e21_V_per_m2": -0.23, "asymmetry": 0.39, "isotope": "25Mg", "quadrupole_coupling_size_MHz": 1.12, "highest_NQR_line_MHz": 0.326}, "Sc": {"Vzz_1e21_V_per_m2": 0.39, "asymmetry": 0.12, "Vzz_axis": "along b (towards a neighbouring O)", "isotope": "45Sc", "quadrupole_coupling_size_MHz": 2.08, "highest_NQR_line_MHz": 0.445}, "O1": {"Vzz_1e21_V_per_m2": 0.82, "asymmetry": 0.13, "isotope": "17O", "quadrupole_coupling_size_MHz": 0.505, "highest_NQR_line_MHz": 0.151}, "O2": {"Vzz_1e21_V_per_m2": 0.71, "asymmetry": 0.29, "isotope": "17O", "quadrupole_coupling_size_MHz": 0.442, "highest_NQR_line_MHz": 0.13}}}, "structure": {"cell": {"a": 5.64, "b": 10.573, "c": 5.658}, "sites": [["Rb", "4c", 0, 0.2458, 0.25], ["Mg", "4c", 0, 0.9354, 0.25], ["Sc", "4c", 0, 0.5659, 0.25], ["O", "4c", 0, 0.748, 0.25], ["O", "8e", 0.2507, 0, 0]], "relaxed_in": "r²SCAN", "starting_structure": "a calculated one from the Alexandria database"}, "ground_state": {"method": "r²SCAN", "program": "dft", "energy_above_hull_meV_per_atom": 33, "magnetic_order": "none"}, "run_times": {"this_property": ["r²SCAN single point with electric field gradients (12 atoms, 240 k-points): 7 s on 4 vCPUs (AMD EPYC)."]}}